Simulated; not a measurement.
{"formula": "CdGa2Br2Cl6", "space_group": "P-3", "property": "Bader charges", "method": {"name": "r²SCAN+rVV10, with Bader's analysis of the density", "program": "our DFT code", "known_error": "In our tests on over 100 crystals, our DFT code's and VASP's mean charges of an element differed by 0.01 e in the median, and by about 0.3 e at most, in perchlorates, where our DFT code's match a calculation with all the electrons."}, "notes": ["A Bader charge is not an oxidation state: in a salt it's usually smaller, and in an alloy it also counts how the atoms share the space.", "Our own script averages the atoms' charges, and gives any maximum of the density on a bond between two like atoms of a non-metal or metalloid to those atoms.", "The remaining notes are on the crystal's structure and ground state.", "The gap of a halide in r²SCAN+rVV10 is typically 25 to 35% too narrow, by our tests."], "caution": "The crystal's structure or ground state is in some doubt; see the notes after the results.", "values": {"mean_charges_e": {"Cd": 1.26, "Ga": 1.58, "Br": -0.46, "Cl": -0.58}, "mean_basin_volumes_Å3": {"Cd": 16.1, "Ga": 11.7, "Br": 38.4, "Cl": 30.1}}, "structure": {"cell": {"a": 6.327, "c": 9.194}, "sites": [["Cd", "1a", 0, 0, 0], ["Ga", "2d", "1/3", "2/3", 0.2546], ["Br", "2d", "1/3", "2/3", 0.4995], ["Cl", "6g", 0.0027, 0.343, 0.1649]], "relaxed_in": "r²SCAN+rVV10", "starting_structure": "a calculated one from the Alexandria database"}, "ground_state": {"method": "r²SCAN+rVV10", "program": "our DFT code", "energy_above_hull_meV_per_atom": 36, "magnetic_order": "none"}, "notes_on_the_results": {"notes": ["The basins leave out 7% of the cell, where the density is under 0.001 electrons per bohr³.", "The remaining notes are on the crystal's structure and ground state.", "The crystal's relaxation moved far from the starting structure."]}, "run_times": {"this_property": ["Our DFT code, r²SCAN+rVV10 single point with Bader charges (11 atoms, 150 k-points): 15 s on 4 vCPUs (AMD EPYC)."]}}